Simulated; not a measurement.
{"formula": "MgAl2Cl8", "space_group": "C2/c", "property": "lattice thermal conductivity", "of": {"temperature_K": 300}, "method": {"name": "the phonons' Boltzmann equation with three-phonon, four-phonon and isotope scattering, and wave-like tunnelling between branches, on forces from r²SCAN+rVV10", "program": "The DFT code, phono3py 4.13 and FourPhonon 1.3, with our own scripts for the force constants", "known_error": "Our test against measurement left out runs that failed such a check."}, "notes": ["The crystal is taken as perfectly ordered, and any mixing of its elements on one kind of site, as in a solid solution, would usually lower the conductivity, and greatly if their masses differ widely.", "An element's sites are numbered in the order in which the structure lists them.", "Wavevectors q are in the reciprocal axes of the conventional cell.", "The remaining notes are on the crystal's structure and ground state.", "The gap of a halide in r²SCAN+rVV10 is typically 25 to 35% too narrow, by our tests."], "caution": "Some of these results are doubtful; see the notes after them.", "structure": {"cell": {"a": 16.918, "b": 7.57, "c": 11.626, "beta": 131.61}, "sites": [["Mg", "4e", 0, 0.012, 0.25], ["Al", "8f", 0.0896, 0.2556, 0.0349], ["Cl", "8f", 0.07, 0.2275, 0.6858], ["Cl", "8f", 0.0897, 0.2496, 0.2219], ["Cl", "8f", 0.1598, 0.0185, 0.0291], ["Cl", "8f", 0.1631, 0.4882, 0.0504]], "relaxed_in": "r²SCAN+rVV10", "starting_structure": "a calculated one from the Materials Project"}, "values": {"conductivity_W_per_m_K": null}, "ground_state": {"method": "r²SCAN+rVV10", "program": "dft", "energy_above_hull_meV_per_atom": 20, "magnetic_order": "none"}, "notes_on_the_results": {"notes": ["The conductivity isn't settled, since much of the heat would pass by tunnelling between modes, which this method overestimates in a crystal of weakly bound layers, chains or molecules.", "The solution itself came to 0.72 W/(m K), as a mean over directions. That and the figures below may be far off, and count as no values. The force constants were fitted to the forces in 70 randomly displaced supercells, with Born charges found by perturbation theory with r²SCAN.", "By direction, the solution came to 0.80 W/(m K) along a, 0.45 along b and 1.37 along c, and its principal values are 0.34, 0.45 and 1.37. The lowest lies along the normal to b and c. The lowest isn't settled, since much of it is tunnelling between modes, which this method overestimates across weakly bound layers or chains. The middle principal value, 0.45, may be too high, since 31% of it is tunnelling between modes, which this method overestimates across weakly bound chains or molecules.", "The heat capacity is 1.45 MJ/(m³ K). In displacements as large as classical thermal motion's, the cubic forces are 20% of the harmonic ones. The strongest bonds set that figure, which says little of a loosely held atom. Over all the modes, most of which carry little heat, the phonons' widths are on average 3.8% of their frequencies. Four-phonon collisions make 19% of the scattering of those that carry the heat.", "Half of the heat is carried by phonons below 32 cm⁻¹, and nine tenths below 160, in a spectrum that reaches 576 and whose widest gap runs from 349 to 440. Half is carried by free paths of over 8.4 nm, in modes that hold 1.0% of the heat capacity. Half is carried by phonons that are faster than 1.9 km/s, and half by those that live longer than 4.3 ps. These medians follow whichever modes still carry the heat, so more scattering can raise them.", "By frequency, in steps of 50 cm⁻¹ from zero, the shares of the heat are 71, 14, 4, 4, 1, 1, 0, 0, 0 and 4%, with 1% above 500. By branch, counted from the lowest at each wavevector, the first 6 carry 18, 20, 28, 3, 8 and 1%, and the other 60 together 22%.", "These are the 8 modes with the largest shares of the heat on this mesh of 270 wavevectors, each with its number of equivalent wavevectors, its frequency, speed and lifetime, and their joint share: branch 3 at q = (1/3, 0, −1/5), ×2, 28 cm⁻¹, 4.2 km/s, 12 ps, 4.3%; branch 3 at q = (0, 0, 1/5), ×2, 27 cm⁻¹, 3.7 km/s, 12 ps, 3.5%; branch 3 at q = (1/3, 1/9, −1/5), ×4, 31 cm⁻¹, 3.8 km/s, 7.4 ps, 3.4%; branch 3 at q = (0, 1/9, 1/5), ×4, 30 cm⁻¹, 3.5 km/s, 8.0 ps, 3.3%; branch 2 at q = (0, 1/9, 0), ×2, 11 cm⁻¹, 2.2 km/s, 34 ps, 2.0%; branch 1 at q = (1/3, 1/9, −1/5), ×4, 14 cm⁻¹, 1.9 km/s, 16 ps, 1.8%; branch 1 at q = (0, 1/9, 1/5), ×4, 16 cm⁻¹, 1.9 km/s, 13 ps, 1.6%; branch 3 at q = (0, 1/9, 0), ×2, 12 cm⁻¹, 2.3 km/s, 23 ps, 1.5%. The modes nearest Γ also stand for the longer waves that the mesh misses, so their shares, and those of the lowest frequencies, depend on the mesh. The four-phonon rates are sampled at random, so the lifetime and share of a mode that is scattered mostly that way can be far off.", "It would be 20% higher without four-phonon scattering, 1% higher with one isotope of each element, and the same by relaxation times, which treat every collision as resisting the flow. Tunnelling between modes gives 25% of it, or 0.18 W/(m K), which is left out of the shares of the heat above. Our own correction for the longest sound waves, which phono3py's mesh samples poorly, gives 11% of the conductivity. In grains of 100 nm, whose walls scatter every phonon, it is 0.65 W/(m K), or 90% as much. That includes 0.18 W/(m K) of tunnelling, which was calculated again with the walls' scattering added to the modes' widths. Of the heat in those grains, tunnelling aside, half is carried below 37 cm⁻¹ and nine tenths below 168, and the lowest three branches carry 62%. Tunnelling isn't calculated again for the mean values without four-phonon scattering and with one isotope of each element, but is held at 0.18 W/(m K).", "By the fitted force constants, the lowest optical mode at Γ is 54 cm⁻¹, with 91% of its kinetic energy on Cl (38% on Cl4 and 33% on Cl3); and the lowest mode of the waves that double the cell, at the zone-boundary point q = (1, 0, 0), is 25 cm⁻¹, moving the atoms mostly along b, with 79% of its kinetic energy on Cl (22% on Cl3 and 21% on Cl4) and 15% on Al. Under 40 cm⁻¹ the fit can be off by tens of cm⁻¹, and can hide a weak instability. A mode can be low because its atoms are heavy, so these shares needn't show which atom is held most loosely.", "A separate calculation of its harmonic spectrum, by frozen waves, found no imaginary mode at its own wavevectors.", "The remaining notes are on the crystal's structure and ground state.", "Learned potentials relaxed some other structures of this formula and put them higher, and DFT didn't calculate them, so one may still be lower."]}, "run_times": {"this_property": ["Drawing of randomly displaced supercells: 2 s on 4 vCPUs (AMD EPYC).", "r²SCAN+rVV10 single point, 74 runs: from 7 s (110 atoms, 1 k-point) to 23 s (110 atoms, 4 k-points) on 16 vCPUs (AMD EPYC), summing to 16 min.", "r²SCAN DFPT permittivity and Born charges with their ground state (22 atoms, 18 k-points, further k-points of its own for the field's response): 18 s on 16 vCPUs (AMD EPYC).", "phono3py and FourPhonon, phonon Boltzmann transport with three-phonon scattering and randomly sampled four-phonon processes, after a fit of force constants to given forces (22 atoms, 270 three-phonon q-points): 6.5 min on 16 vCPUs (AMD EPYC).", "Together these used 6.1 vCPU-hours."]}}